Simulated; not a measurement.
{"formula": "GeOSe", "space_group": "P2_1/c", "property": "Seebeck coefficient against doping and temperature", "of": {"carriers": "holes"}, "method": {"name": "Boltzmann equation at a constant relaxation time, on r²SCAN's bands with spin–orbit coupling and without rVV10", "program": "The DFT code and BoltzTraP2 26.3.1", "known_error": "In our only tests with gaps over 1 eV in r²SCAN, on three oxides and TiCoSb, whose gaps reach 2.2 eV, it fell short of all 14 measured coefficients, typically by a third."}, "notes": ["BoltzTraP2 interpolated the bands from 221 k-points that symmetry leaves distinct, and misses further points near the edges by about 1 meV.", "Each mass is that of one parabolic band with as many holes and the same conductivity or Seebeck coefficient.", "The values without an axis are for grains of all orientations side by side. In so low a symmetry the axes are the conductivity's principal ones, which are found anew at each doping and temperature.", "While one sign of carrier conducts, the coefficient depends on how the relaxation time changes with energy, and not on its length. The second set of values has scattering in proportion to the density of states, which in doped crystals missed measurements by more, nearly always falling short, and sometimes had the wrong sign.", "Doping only moves the Fermi level in the static crystal's bands, which is crude at 10²¹ per cm³. Phonon drag and polarons are left out, and whether the crystal can be so doped or so heated isn't calculated.", "The remaining notes are on the crystal's structure and ground state.", "The gap in r²SCAN+rVV10 is typically 20 to 30% too narrow, by our tests."], "caution": "Some of these results are doubtful; see the notes after them.", "structure": {"cell": {"a": 7.52, "b": 4.986, "c": 7.128, "beta": 102.85}, "sites": [["Ge", "4e", 0.139, 0.1841, 0.2831], ["O", "4e", 0.0664, 0.6471, 0.7185], ["Se", "4e", 0.3357, 0.1806, 0.5893]], "relaxed_in": "r²SCAN+rVV10", "starting_structure": "a calculated one from the Alexandria database"}, "values": {"net_doping_per_cm3": [1e+18, 1e+19, 1e+20, 1e+21], "seebeck_coefficient_microvolt_per_K": {"300 K": [655, 457, 262, 89], "600 K": [733, 534, 337, 148], "900 K": [777, 579, 381, 188]}, "seebeck_coefficient_with_scattering_by_density_of_states_microvolt_per_K": {"300 K": [605, 407, 216, 60], "600 K": [692, 494, 297, 113], "900 K": [740, 542, 344, 153]}, "seebeck_coefficient_by_axis_microvolt_per_K": {"best conducting": {"300 K": [652, 454, 260, 91], "600 K": [737, 538, 341, 151], "900 K": [777, 578, 380, 185]}, "second": {"300 K": [662, 464, 268, 84], "600 K": [726, 527, 330, 138], "900 K": [770, 572, 374, 181]}, "third": {"300 K": [604, 406, 211, 120], "600 K": [761, 563, 371, 216], "900 K": [844, 646, 449, 264]}}, "conductivity_over_relaxation_time_1e18_per_ohm_m_s": {"300 K": [0.008, 0.08, 0.77, 5.8], "600 K": [0.0057, 0.056, 0.55, 4.7], "900 K": [0.0044, 0.044, 0.43, 3.9]}, "conductivity_over_relaxation_time_by_axis_1e18_per_ohm_m_s": {"best conducting": {"300 K": [0.012, 0.12, 1.1, 8.6], "600 K": [0.0083, 0.083, 0.82, 7.1], "900 K": [0.0065, 0.065, 0.64, 5.8]}, "second": {"300 K": [0.011, 0.11, 1.1, 8.3], "600 K": [0.0079, 0.079, 0.77, 6.4], "900 K": [0.0059, 0.059, 0.58, 5.1]}, "third": {"300 K": [0.0012, 0.012, 0.1, 0.47], "600 K": [0.00073, 0.0073, 0.071, 0.64], "900 K": [0.00071, 0.0071, 0.071, 0.71]}}, "fermi_level_below_the_valence_band_top_eV": {"300 K": [-0.14, -0.08, -0.02, 0.07], "600 K": [-0.34, -0.22, -0.1, 0.04], "900 K": [-0.56, -0.38, -0.2, 0.0]}, "conductivity_mass_in_electron_masses": {"300 K": [3.5, 3.5, 3.7, 4.9], "600 K": [5.0, 5.0, 5.1, 6.0], "900 K": [6.4, 6.4, 6.5, 7.3]}, "seebeck_mass_in_electron_masses": {"300 K": [3.5, 3.5, 3.5, 3.1], "600 K": [3.2, 3.2, 3.2, 3.0], "900 K": [3.0, 3.0, 3.0, 2.9]}, "highest_power_factor_over_relaxation_time_1e10_W_per_m_K2_s": {"300 K": 6.4, "600 K": 11, "900 K": 14}, "doping_at_that_power_factor_per_cm3": {"300 K": 3e+20, "600 K": 7e+20, "900 K": 1e+21}, "seebeck_coefficient_at_that_power_factor_microvolt_per_K": {"300 K": 173, "600 K": 178, "900 K": 188}, "gap_of_these_bands_eV": 2.32}, "ground_state": {"method": "r²SCAN+rVV10", "program": "dft", "energy_above_hull_meV_per_atom": 104, "magnetic_order": "none"}, "notes_on_the_results": {"notes": ["The bands have a gap of 2.32 eV, against a gap of 2.33 eV without spin–orbit coupling.", "Within 0.3 eV of their top, the valence bands have maxima at Γ (one valley), at the zone-boundary point k = (0, 0, 0.5) (one valley, 0.18 eV lower) and at the zone-boundary point k = (0.5, 0.5, 0) (one valley, 0.27 eV lower). Here k is in the reciprocal axes of the conventional cell. Valleys with a barrier of under 15 meV between them count as one.", "The highest power factor is sought among the dopings of 10¹⁷ to 10²¹ per cm³ that give the coefficient the carriers' own sign, and leave the Fermi level within 0.5 eV of the gap. At 900 K it is still rising at one of those limits.", "The remaining notes are on the crystal's structure and ground state.", "The crystal's relaxation moved far from the starting structure."]}, "run_times": {"this_property": ["r²SCAN single point, 2 runs (12 atoms): 10 s (36 k-points) and 19 s (150 k-points) on 4 vCPUs (AMD EPYC).", "r²SCAN single point with band energies (12 atoms, 36 k-points, bands at 103 k-points): 11 s on 16 vCPUs (AMD EPYC).", "r²SCAN single point with band energies (12 atoms, 36 k-points, bands at 15 k-points): 10 s on 4 vCPUs (AMD EPYC).", "r²SCAN+SOC single point with band energies, 3 runs (12 atoms, 36 k-points): from 23 s (bands at 48 k-points) to 45 s (bands at 107 k-points) on 16 vCPUs (Intel Xeon), summing to 1.8 min.", "BoltzTraP2, band interpolation and Boltzmann transport (12 atoms, 9 bands, 221 irreducible k-points): 4 s on 4 vCPUs (AMD EPYC).", "BoltzTraP2, band interpolation and search for valleys (12 atoms, 9 bands, 221 irreducible k-points): 3 s on 4 vCPUs (AMD EPYC).", "Together these used 35 vCPU-minutes."]}}